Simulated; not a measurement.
{"material": "amorphous SiO₂/largely crystalline HfO₂ with an oxide layer of 75% Sc and 25% La", "family": "dipole layers between amorphous silica and largely crystalline hafnia", "design": {"dopant": "La", "codopant": "Sc", "share": 75}, "added_cations_1e14_per_cm2": {"La": 1.81, "Sc": 5.44}, "method": "Learned potentials made this structure. NEP89 quenched the two films, and PET-MAD relaxed them, and then, with every mass set to 25 u, melted the middle of the stack at 5000 K, held it at 3200 K for 4.5 ps, cooled it to 1400 K in 9 ps and then to 100 K, and relaxed it. r²SCAN at 500 eV (PAW, Γ point, dipole correction) then relaxed it for up to 12 steps, towards 0.12 eV/Å. Atoms tagged 0 stayed where the potentials put them, and those tagged 2 moved as one body. The undoped stacks' and crystalline oxides' values were calculated beforehand in the DFT code, with the same PAW files. A threshold shift is the vacuum step of a blank, which is the same stack with a layer of HfO₂, less this stack's.", "check_against_measurements": "This method missed its check: for six elements, differences between mean shifts were 0.32 V off, where 0.25 was allowed and predicting no change gives 0.44. That supports a large change's direction, and not its size. The other quantities are unchecked. Measured with Sc alone, in other stacks: −0.05 V for a whole film of its oxide, with fixed charge taken out (Adachi et al., ECS Transactions 11(4), 157, 2007).", "limits": "There is no silicon channel, gate metal or fixed charge, and the layer was put at the interface by hand. The potentials have no explicit long-range electrostatics. PET-MAD's energies favour large dipoles more than r²SCAN's do, so it probably exaggerates differences between layers. The slab's free faces can set its gap. The melt's height is fixed by an assumed volume for each oxide, which the added thickness mostly repeats.", "note": "This is one small glass. Its step scatters from glass to glass by 0.6 to 1.2 V, depending on the layer, so only the mean of many is a prediction. A state's shares are as the DFT code divides it among the atoms, and another division would give other shares.", "zero_of_the_shifts": "The blank only adds HfO₂ to HfO₂, which should shift nothing, yet its vacuum step lies 0.26 ± 0.05 V from that of the stack with no layer, for an unknown cause. So the zero of these shifts is unsure by about that much, and those from the blank were mostly more negative than the measured ones.", "threshold_shift_of_all_cells_V": {"mean": -0.344, "standard_error": 0.061, "cells": 128, "mean_from_the_stack_with_no_layer": -0.079}, "r2SCAN": {"vacuum_step_hafnia_less_silica_eV": -0.394, "slab_gap_eV": 4.283, "highest_filled_state_shares": {"O": 0.95, "Si": 0.0, "Hf": 0.05, "Sc": 0.0, "La": 0.0}, "lowest_empty_state_shares": {"O": 0.06, "Si": 0.01, "Hf": 0.0, "Sc": 0.01, "La": 0.92}, "threshold_shift_V": -0.945, "largest_force_left_eV_per_angstrom": 0.075, "dopants": {"La": {"effective_coordination_number": 4.88, "oxygen_bond_angstrom": 2.414, "share_of_its_oxygens_on_Si": 1.0, "share_of_its_oxygens_on_Hf": 0.08}, "Sc": {"effective_coordination_number": 4.7, "oxygen_bond_angstrom": 2.063, "share_of_its_oxygens_on_Si": 0.54, "share_of_its_oxygens_on_Hf": 0.54}}, "Si_O_Si_bridges": 38, "oxygens_on_one_Si": 20, "O_O_bonds": 0}, "structure_from_the_learned_potentials": {"cell_angstrom": [10.5, 10.5, 29.0], "elements": "O Si O O O O Si O O O Si O O O Si O O Si O Si O Si O O O Si O Si Si O Si Si O O O O Si O O O O O Si O O O O O Si Si Si Si O O O O O O O O Si O O Si Si Si O O Si O Si O Hf O O O Hf Hf Hf O O O Hf Hf O O O Hf Hf O O Hf O O O O Hf O O Hf Hf Hf O O O O O O Hf O Hf O O O O O Hf O Hf Hf O Hf O Hf O O O O O O Hf O Hf O O O O O Hf Hf O O O O Sc O O Sc O O Sc La Sc O O Sc O O O O Sc O O La", "tags": "10101111011001011011101010001011110111000010000100101010010000010110110022222221112212211212111112211222112221112121212121212121221122121211121111111111111111111111", "positions_angstrom": [[2.919, 2.286, 12.981], [9.276, 6.598, 8.775], [1.34, 9.841, 10.18], [2.996, 5.014, 5.058], [0.046, 4.728, 10.899], [10.133, 1.662, 16.1], [8.378, 5.327, 16.608], [10.492, 9.357, 16.24], [1.563, 6.036, 6.789], [8.783, 6.396, 10.301], [2.745, 2.35, 11.354], [9.256, 2.443, 7.343], [2.486, 1.594, 8.782], [1.854, 8.142, 13.487], [8.118, 1.306, 7.232], [9.104, 2.551, 10.238], [3.761, 3.381, 10.66], [5.619, 5.34, 8.329], [2.789, 5.921, 11.798], [2.565, 0.207, 9.701], [10.184, 6.782, 12.546], [3.418, 9.474, 7.312], [6.977, 6.002, 16.9], [8.483, 7.932, 8.257], [3.09, 4.534, 14.189], [4.455, 5.193, 5.761], [5.246, 6.572, 5.399], [1.819, 4.564, 6.126], [3.468, 8.311, 13.696], [4.248, 5.209, 7.419], [3.766, 5.514, 12.985], [0.08, 3.294, 10.167], [4.242, 5.995, 16.538], [7.992, 1.97, 13.927], [0.328, 7.123, 8.722], [5.085, 4.638, 12.45], [9.581, 0.18, 16.414], [1.191, 2.427, 10.971], [0.644, 3.569, 8.63], [4.739, 2.2, 7.475], [10.146, 8.079, 6.347], [4.772, 8.794, 6.736], [6.545, 9.921, 15.408], [6.522, 4.073, 7.81], [7.016, 1.912, 6.198], [3.622, 9.763, 8.915], [6.17, 6.789, 7.857], [6.38, 2.884, 10.707], [5.922, 2.996, 6.719], [5.887, 7.631, 6.484], [7.593, 1.825, 10.218], [8.675, 8.676, 6.831], [7.472, 0.651, 11.343], [8.685, 10.321, 6.88], [3.356, 0.87, 11.004], [0.257, 4.085, 6.022], [2.465, 3.141, 6.647], [8.134, 4.001, 15.642], [2.119, 8.528, 7.165], [7.323, 1.287, 8.646], [10.026, 3.853, 7.476], [3.101, 0.407, 6.579], [5.366, 3.873, 5.459], [5.235, 4.033, 10.95], [0.922, 7.451, 7.228], [9.418, 5.673, 11.657], [8.456, 4.742, 12.516], [9.201, 5.213, 7.876], [2.126, 3.168, 14.15], [5.448, 5.256, 9.91], [3.167, 1.871, 7.327], [7.318, 8.254, 5.993], [9.713, 2.463, 22.412], [8.358, 9.467, 23.873], [3.108, 5.963, 23.883], [8.358, 5.962, 23.874], [9.726, 5.962, 22.406], [7.057, 4.21, 23.512], [9.726, 9.464, 22.404], [9.079, 5.954, 20.353], [7.152, 9.758, 19.708], [9.736, 7.642, 18.39], [1.811, 7.712, 23.513], [7.063, 7.713, 23.504], [1.633, 4.352, 17.436], [8.3, 0.727, 21.922], [5.908, 2.465, 23.941], [7.056, 2.235, 15.896], [8.364, 7.833, 19.831], [3.05, 4.205, 21.932], [4.122, 4.164, 18.388], [1.804, 0.715, 23.52], [1.758, 7.854, 18.027], [4.268, 9.408, 20.289], [1.596, 5.927, 19.629], [6.558, 7.437, 19.14], [5.548, 9.355, 18.651], [0.656, 2.463, 23.942], [5.579, 4.211, 22.128], [5.579, 2.62, 18.75], [2.705, 4.244, 19.806], [4.474, 5.963, 22.41], [0.33, 4.21, 22.129], [5.918, 5.968, 23.932], [4.622, 0.725, 18.456], [9.562, 2.508, 20.196], [3.062, 7.715, 21.928], [5.578, 0.717, 22.128], [4.462, 2.464, 22.419], [7.304, 1.726, 17.806], [2.935, 0.716, 19.714], [4.19, 5.998, 20.232], [5.919, 9.462, 23.934], [9.815, 9.406, 13.536], [5.589, 7.715, 22.116], [1.745, 0.419, 17.988], [7.057, 0.716, 23.511], [6.994, 2.345, 20.184], [4.473, 9.465, 22.412], [0.449, 9.364, 18.551], [3.1, 2.466, 23.901], [2.861, 7.633, 19.839], [8.301, 4.204, 21.924], [8.365, 4.129, 19.817], [0.667, 5.967, 23.936], [1.782, 9.439, 20.074], [3.107, 9.466, 23.884], [1.826, 2.486, 19.388], [0.33, 0.717, 22.129], [3.049, 0.727, 21.933], [5.453, 5.995, 18.222], [4.213, 7.822, 18.266], [1.805, 4.21, 23.519], [8.35, 2.465, 23.892], [6.137, 9.119, 16.704], [0.34, 7.714, 22.119], [6.565, 4.491, 19.05], [8.313, 7.715, 21.919], [8.319, 0.895, 19.724], [0.549, 6.14, 17.526], [9.601, 9.522, 20.27], [0.666, 9.46, 23.935], [4.196, 2.464, 20.321], [6.728, 9.454, 13.85], [1.18, 2.272, 17.302], [2.425, 2.553, 15.623], [9.216, 4.766, 17.948], [9.149, 3.565, 13.92], [3.739, 9.033, 15.104], [4.003, 9.121, 12.405], [0.096, 7.853, 14.549], [1.449, 7.72, 11.239], [3.168, 7.672, 16.446], [1.468, 6.786, 15.839], [9.539, 6.242, 15.918], [3.6, 4.168, 16.392], [4.21, 6.843, 13.794], [8.096, 0.059, 15.689], [0.61, 3.418, 13.791], [5.715, 0.823, 15.164], [8.4, 0.047, 13.189], [9.406, 0.206, 18.057], [5.436, 3.155, 16.552], [5.131, 0.454, 12.758]]}, "structure_after_r2SCAN": {"cell_angstrom": [10.5, 10.5, 29.0], "elements": "O Si O O O O Si O O O Si O O O Si O O Si O Si O Si O O O Si O Si Si O Si Si O O O O Si O O O O O Si O O O O O Si Si Si Si O O O O O O O O Si O O Si Si Si O O Si O Si O Hf O O O Hf Hf Hf O O O Hf Hf O O O Hf Hf O O Hf O O O O Hf O O Hf Hf Hf O O O O O O Hf O Hf O O O O O Hf O Hf Hf O Hf O Hf O O O O O O Hf O Hf O O O O O Hf Hf O O O O Sc O O Sc O O Sc La Sc O O Sc O O O O Sc O O La", "tags": "10101111011001011011101010001011110111000010000100101010010000010110110022222221112212211212111112211222112221112121212121212121221122121211121111111111111111111111", "positions_angstrom": [[3.132, 2.384, 12.984], [9.276, 6.598, 8.775], [1.328, 9.866, 10.123], [2.996, 5.014, 5.058], [0.122, 4.82, 10.849], [10.462, 2.078, 15.866], [8.769, 5.711, 16.44], [10.881, 9.779, 16.085], [1.563, 6.036, 6.789], [8.772, 6.406, 10.287], [2.834, 2.392, 11.374], [9.256, 2.443, 7.343], [2.486, 1.594, 8.782], [2.142, 8.287, 13.227], [8.118, 1.306, 7.232], [9.178, 2.595, 10.223], [3.886, 3.364, 10.644], [5.619, 5.34, 8.329], [3.052, 5.938, 11.688], [2.576, 0.228, 9.71], [10.386, 6.988, 12.36], [3.418, 9.474, 7.312], [7.386, 6.444, 16.706], [8.483, 7.932, 8.257], [3.415, 4.72, 14.127], [4.455, 5.193, 5.761], [5.246, 6.572, 5.399], [1.819, 4.564, 6.126], [3.758, 8.411, 13.368], [4.248, 5.209, 7.419], [4.051, 5.62, 12.878], [0.144, 3.355, 10.184], [4.594, 6.432, 16.379], [8.344, 2.228, 13.827], [0.328, 7.123, 8.722], [5.322, 4.669, 12.404], [9.952, 0.59, 16.234], [1.275, 2.528, 11.005], [0.644, 3.569, 8.63], [4.739, 2.2, 7.475], [10.146, 8.079, 6.347], [4.772, 8.794, 6.736], [6.897, 10.229, 15.298], [6.522, 4.073, 7.81], [7.016, 1.912, 6.198], [3.622, 9.763, 8.915], [6.17, 6.789, 7.857], [6.496, 2.933, 10.646], [5.922, 2.996, 6.719], [5.887, 7.631, 6.484], [7.677, 1.864, 10.191], [8.675, 8.676, 6.831], [7.571, 0.712, 11.318], [8.685, 10.321, 6.88], [3.341, 0.88, 11.024], [0.257, 4.085, 6.022], [2.465, 3.141, 6.647], [8.481, 4.324, 15.584], [2.119, 8.528, 7.165], [7.323, 1.287, 8.646], [10.026, 3.853, 7.476], [3.101, 0.407, 6.579], [5.366, 3.873, 5.459], [5.344, 4.042, 10.918], [0.922, 7.451, 7.228], [9.544, 5.818, 11.633], [8.671, 4.94, 12.614], [9.201, 5.213, 7.876], [2.447, 3.366, 14.13], [5.478, 5.29, 9.899], [3.167, 1.871, 7.327], [7.318, 8.254, 5.993], [10.098, 2.935, 22.244], [8.743, 9.939, 23.705], [3.492, 6.434, 23.715], [8.743, 6.434, 23.706], [10.111, 6.434, 22.238], [7.442, 4.682, 23.344], [10.111, 9.936, 22.236], [9.482, 6.418, 20.184], [7.564, 10.204, 19.526], [10.122, 8.091, 18.208], [2.196, 8.184, 23.345], [7.448, 8.185, 23.336], [1.995, 4.786, 17.286], [8.684, 1.199, 21.754], [6.293, 2.937, 23.773], [7.333, 2.576, 15.751], [8.761, 8.289, 19.662], [3.435, 4.677, 21.764], [4.518, 4.63, 18.234], [2.188, 1.187, 23.352], [2.16, 8.323, 17.851], [4.66, 9.855, 20.131], [1.992, 6.39, 19.437], [6.949, 7.882, 18.984], [5.931, 9.799, 18.527], [1.041, 2.935, 23.774], [5.964, 4.682, 21.96], [5.957, 3.073, 18.597], [3.108, 4.711, 19.658], [4.859, 6.435, 22.242], [0.715, 4.682, 21.962], [6.303, 6.44, 23.764], [4.995, 1.164, 18.314], [9.951, 2.973, 20.001], [3.447, 8.187, 21.76], [5.962, 1.189, 21.96], [4.846, 2.936, 22.251], [7.639, 2.098, 17.646], [3.319, 1.175, 19.557], [4.569, 6.453, 20.071], [6.304, 9.933, 23.766], [10.124, 9.682, 13.424], [5.974, 8.186, 21.948], [2.126, 0.887, 17.846], [7.441, 1.188, 23.343], [7.386, 2.81, 20.011], [4.858, 9.936, 22.244], [0.843, 9.815, 18.385], [3.484, 2.938, 23.733], [3.256, 8.091, 19.67], [8.685, 4.676, 21.756], [8.75, 4.596, 19.657], [1.051, 6.438, 23.769], [2.177, 9.895, 19.913], [3.492, 9.938, 23.716], [2.212, 2.949, 19.253], [0.715, 1.189, 21.961], [3.434, 1.198, 21.765], [5.862, 6.451, 18.024], [4.595, 8.272, 18.104], [2.19, 4.682, 23.351], [8.735, 2.937, 23.724], [6.398, 9.439, 16.564], [0.725, 8.185, 21.951], [6.967, 4.939, 18.846], [8.698, 8.187, 21.751], [8.706, 1.355, 19.549], [0.956, 6.591, 17.378], [10.0, 9.978, 20.091], [1.051, 9.932, 23.767], [4.582, 2.937, 20.154], [7.069, 9.681, 13.778], [1.452, 2.709, 17.241], [2.748, 2.851, 15.628], [9.618, 5.209, 17.791], [9.534, 3.77, 13.932], [4.116, 9.344, 14.638], [4.315, 9.082, 12.013], [0.421, 8.166, 14.408], [1.678, 7.702, 11.039], [3.587, 8.144, 16.256], [1.883, 7.233, 15.694], [9.933, 6.602, 15.72], [3.919, 4.583, 16.278], [4.508, 6.979, 13.612], [8.434, 0.361, 15.602], [0.98, 3.734, 13.7], [6.048, 1.111, 15.026], [8.683, 0.301, 13.082], [9.838, 0.706, 17.885], [5.749, 3.538, 16.386], [5.278, 0.44, 12.706]]}, "run_times": ["melt and quench of 2 cells with the learned potential PET-MAD, 64 runs (164 atoms): 1,986 to 5,424 s each on 4 vCPUs (AMD EPYC, Intel Xeon).", "r²SCAN relaxation, 128 runs (164 atoms): 110 to 802 s each on 16 vCPUs (AMD EPYC, Intel Xeon).", "HSE06 single point, 4 runs (164 atoms): 373 to 626 s each on 16 vCPUs (AMD EPYC, Intel Xeon)."]}